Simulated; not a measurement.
{"reaction": "Rh(iPr-amd)(chd) → Rh(chd) + iPr-amd", "what": "Loss of iPr-amd from (1,3-cyclohexadiene)(N,N'-diisopropylacetamidinato)rhodium as a radical, in the gas", "ligands": {"iPr-amd": "N,N'-diisopropylacetamidinato", "chd": "1,3-cyclohexadiene"}, "about": "Each species is calculated as one uncharged molecule in vacuum, in its lowest form found, whatever its form in a real solid, liquid or vapour. Molecules are chosen to fill series, and some have never been made.", "series": ["Loss of X from Rh(chd)X as a radical, in the gas"], "method": {"program": "The DFT code, in Gaussian basis sets, with all electrons and scalar relativity (X2C).", "structures": "Shapes, conformers and spins were searched with the learned potential OrbMol-v2. The lowest few of each spin were then relaxed in PBE0-D3(BJ), which also gave the harmonic vibrations. That used x2c-TZVPPall on C and H, and the energies' basis on other atoms.", "energies": "Single points on those structures, each with a search for lower electronic states, in x2c-TZVPPall (quadruple zeta from K on) with added diffuse functions, and with no counterpoise correction. Open shells are unrestricted, and so is a singlet where that lowers it. Each species has the spin that is lowest in ωB97M-V, which is the main method. ωB97M(2) is a double hybrid. Its second-order term can fail badly for a partly filled d shell, above all in the first row.", "CCSD(T)": "On restricted Hartree–Fock orbitals, in x2c-TZVPPall, plus MP2's change on going to x2c-QZVPPall with added diffuse functions. Hf to Hg instead have cc-pwCVTZ-PP and cc-pwCVQZ-PP, with core potentials. The valence is correlated, with any shells just under it, and the rest is frozen. It isn't extrapolated to a complete basis.", "thermal_terms": "An ideal gas at 1 bar, of rigid rotors with PBE0-D3(BJ)'s unscaled harmonic vibrations. The entropy of modes under about 100 cm⁻¹ is damped by Grimme's formula. Only one conformer counts, so entropies and free energies of floppy molecules are rough. All the methods share these terms, and the spin–orbit shift.", "charges_and_bond_orders": "Intrinsic charges and spin populations come from the DFT code's own form of intrinsic atomic orbitals, and bond orders are Wiberg–Mayer indices in similar orbitals.", "spin_orbit_coupling": "Its shift is that of self-consistent two-component PBE0, in a triple-zeta basis with spin–orbit core potentials on heavy atoms. A light degenerate radical has its first-order lowering instead, and a free F, Cl or Br atom has its hydride's shift plus that lowering (an atom's from the DFT code's built-in PBE atom)."}, "check_against_measurements": "This reaction counts as unchecked, as the check had too few cases like it. On 30 measured transition metals' bond enthalpies (nearly all to F, Cl or methyl, and none of them to Zr or Hf), ωB97M-V is off by a mean of 18 kJ/mol (4.8%), and passes the marks that were set beforehand.", "check_of_the_search": "Of 139 random reactions that were searched again, with 2.5 times the effort and other random starts, 0 of 263 species and 2 of 32 saddles came out over 4 kJ/mol lower. The largest fall in a barrier was 41 kJ/mol (13%). The reaction enthalpies moved by a mean of 0.1 kJ/mol (0.04%). That leaves out 1 whose repeat hadn't ended.", "doubts": ["Some of these results are doubtful; see the notes after them."], "products_less_reactants": {"enthalpy_at_298_K_kJ_per_mol": {"ωB97M-V": 405.9, "PBE0-D3(BJ)": 404.9, "r²SCAN-D4": 412.9, "ωB97M(2)": 448.2, "CCSD(T)": 441.9}, "agreement": "The 5 values agree on its sign. They span 43 kJ/mol, or 11% of ωB97M-V's.", "its_parts_kJ_per_mol": {"ωB97M-V electronic energy": 418.7, "spin–orbit shift": -0.4, "PBE0-D3(BJ) zero-point energy": -13.0, "heating to 298 K": 0.6}, "PBE0-D3(BJ)_entropy_at_298_K_J_per_mol_K": 221, "ωB97M-V_Gibbs_energy_at_1_bar_kJ_per_mol": {"298 K": 340, "500 K": 292, "700 K": 245}, "D3(BJ)_dispersion's_part_of_PBE0's_value_kJ_per_mol": 30.6}, "the_broken_bond_in_PBE0-D3(BJ)": {"ligand": "iPr-amd", "binds": "by 2 of its 2 possible donor atoms", "distances_Å": {"Rh–N": [2.083, 2.085]}, "sum_of_those_bonds'_orders": 0.84, "ligand's_intrinsic_charge_e": -0.36, "ligand's_Bader_charge_e": -0.45, "electronic_energy_to_part_the_unrelaxed_fragments_kJ_per_mol": 458, "their_relaxation_afterwards_kJ_per_mol": {"the rest": -6, "the ligand": -34}}, "ceilings_on_the_rate": {"method": "A rough ceiling, as no path was searched: the equilibrium constant, times the rate at which the two products would rejoin if every collision of hard spheres 5 Å across did so, and at most kT/h. A barrier to rejoining, a change of spin or the need to line up makes the real rate lower, perhaps by powers of ten. It's the forward rate alone, in the high-pressure limit, so a small molecule at a reactor's pressure can be far slower, and a surface far faster. The rates aren't checked against measurements, and an error of 10 kJ/mol changes one 8-fold at 300 °C. The methods share their entropies, whose error can be tenfold too, and isn't in the spread.", "200 °C": {"log10_of_the_rate_per_s": {"ωB97M-V": -23.3, "PBE0-D3(BJ)": -23.2, "r²SCAN-D4": -24.1, "ωB97M(2)": -28.0, "CCSD(T)": -27.3}, "spread_across_methods_in_powers_of_ten": 4.8, "in_ωB97M-V": {"set_by": "the products' parting", "ΔH_kJ_per_mol": 404, "log10_of_the_prefactor_of_exp(−ΔH/RT)_per_s": 21.3}}, "300 °C": {"log10_of_the_rate_per_s": {"ωB97M-V": -15.5, "PBE0-D3(BJ)": -15.4, "r²SCAN-D4": -16.1, "ωB97M(2)": -19.3, "CCSD(T)": -18.7}, "spread_across_methods_in_powers_of_ten": 4.0, "in_ωB97M-V": {"set_by": "the products' parting", "ΔH_kJ_per_mol": 404, "log10_of_the_prefactor_of_exp(−ΔH/RT)_per_s": 21.3}}, "400 °C": {"log10_of_the_rate_per_s": {"ωB97M-V": -9.9, "PBE0-D3(BJ)": -9.9, "r²SCAN-D4": -10.5, "ωB97M(2)": -13.2, "CCSD(T)": -12.7}, "spread_across_methods_in_powers_of_ten": 3.4, "in_ωB97M-V": {"set_by": "the products' parting", "ΔH_kJ_per_mol": 402, "log10_of_the_prefactor_of_exp(−ΔH/RT)_per_s": 21.3}}}, "species": [{"species": "Rh(iPr-amd)(chd)", "name": "(1,3-cyclohexadiene)(N,N'-diisopropylacetamidinato)rhodium", "formula": "C14H25N2Rh", "spin": "singlet", "spins_tried": ["singlet", "triplet"], "starts_relaxed": {"by the learned potential": 58, "by DFT, until clearly higher": 5}, "in_PBE0-D3(BJ)": {"bonds_to_the_centre": [{"ligand": "iPr-amd", "count": 1, "binds": "by 2 of its 2 possible donor atoms", "distances_Å": {"Rh–N": [2.083, 2.085]}, "sum_of_those_bonds'_orders": 0.84, "ligand's_intrinsic_charge_e": -0.36}, {"ligand": "chd", "count": 1, "binds": "by 4 of its 4 possible donor atoms", "distances_Å": {"Rh–C": [2.075, 2.076, 2.129, 2.134]}, "sum_of_those_bonds'_orders": 1.88, "ligand's_intrinsic_charge_e": -0.18}], "angles_degrees": {"N–Rh–N": [63], "N–Rh–chd": [148, 149]}, "centre's_charge_e": {"intrinsic": 0.54, "Bader": 0.58}, "dipole_moment_D": 1.49, "highest_filled_level_eV": -5.31, "orbital_gap_eV": 4.56, "zero_point_energy_kJ_per_mol": 969.1, "entropy_at_298_K_J_per_mol_K": 598, "strongest_harmonic_infrared_bands_[cm⁻¹,km/mol]": [[1550, 178], [1568, 284], [3015, 99], [3029, 96], [3130, 163]], "atoms_Å": "Rh 0.000 0.000 0.000; C -0.082 1.447 -3.347; C 1.039 1.920 -2.430; C 0.748 3.304 -1.873; N 1.243 1.001 -1.341; C 2.101 -0.007 -1.332; C 3.121 -0.297 -2.390; N 1.927 -0.750 -0.249; C 2.562 -2.025 -0.034; C 2.918 -2.172 1.437; C 1.672 -3.171 -0.500; H 0.152 0.473 -3.780; H -1.007 1.343 -2.773; H -0.256 2.156 -4.159; H 1.957 1.992 -3.027; H 1.570 3.645 -1.243; H -0.154 3.278 -1.260; H 0.598 4.028 -2.678; H 2.825 -1.175 -2.967; H 4.088 -0.512 -1.936; H 3.240 0.537 -3.077; H 3.496 -2.067 -0.610; H 3.406 -3.129 1.631; H 2.014 -2.116 2.046; H 3.583 -1.368 1.753; H 2.150 -4.139 -0.330; H 1.440 -3.080 -1.563; H 0.728 -3.150 0.049; C -0.979 0.367 2.728; C -1.478 1.595 1.954; C -1.621 1.300 0.484; C -2.075 0.062 0.005; C -1.611 -1.086 0.729; C -0.765 -0.811 1.815; H -0.036 0.593 3.231; H -1.687 0.089 3.518; H -0.783 2.429 2.076; H -2.440 1.940 2.350; H -1.793 2.163 -0.151; H -2.604 -0.048 -0.934; H -1.780 -2.088 0.353; H -0.243 -1.655 2.254"}}, {"species": "Rh(chd)", "name": "(1,3-cyclohexadiene)rhodium", "formula": "C6H8Rh", "spin": "doublet", "⟨S²⟩_in_ωB97M-V": 0.755, "spins_tried": ["doublet", "quartet"], "starts_relaxed": {"by the learned potential": 46, "by DFT, until clearly higher": 4}, "in_PBE0-D3(BJ)": {"bonds_to_the_centre": [{"ligand": "chd", "count": 1, "binds": "by 4 of its 4 possible donor atoms", "distances_Å": {"Rh–C": [2.072, 2.079, 2.203, 2.205]}, "sum_of_those_bonds'_orders": 1.9, "ligand's_intrinsic_charge_e": -0.29}], "centre's_charge_e": {"intrinsic": 0.29, "Bader": 0.18}, "centre's_intrinsic_spin_population": 0.74, "dipole_moment_D": 0.77, "highest_filled_level_eV": -4.25, "orbital_gap_eV": 2.66, "zero_point_energy_kJ_per_mol": 323.4, "entropy_at_298_K_J_per_mol_K": 352, "strongest_harmonic_infrared_bands_[cm⁻¹,km/mol]": [[531, 41], [774, 55], [3003, 23], [3021, 85], [3080, 32]], "atoms_Å": "Rh 0.000 0.000 0.000; C 2.684 0.021 -1.193; C 1.985 1.259 -1.789; C 0.889 1.800 -0.906; C 0.988 1.754 0.490; C 1.677 0.617 1.064; C 2.171 -0.345 0.176; H 3.765 0.197 -1.134; H 2.563 -0.839 -1.857; H 2.721 2.053 -1.966; H 1.568 1.022 -2.771; H 0.268 2.577 -1.341; H 0.483 2.468 1.130; H 1.688 0.470 2.138; H 2.562 -1.265 0.599"}}, {"species": "iPr-amd", "name": "the neutral radical of the N,N'-diisopropylacetamidinato ligand", "formula": "C8H17N2", "smiles": "CC([N]C(C)C)=NC(C)C", "spin": "doublet", "⟨S²⟩_in_ωB97M-V": 0.785}], "notes_on_the_results": {"doubts": ["ωB97M-V's reaction energy is 36 kJ/mol below CCSD(T)'s 455 (both electronic), so the main value is unsure.", "The reaction energy by ωB97M(2) lies 35 kJ/mol outside the range of ωB97M-V, PBE0-D3(BJ) and r²SCAN-D4. Either side may be wrong, as where one determinant describes a species badly.", "In PBE0-D3(BJ), Rh(chd) keeps 1 stray imaginary mode, of up to 51i cm⁻¹, which pushing the atoms that way didn't remove."]}, "run_times": ["search over shapes, conformers and spins, with the learned potential OrbMol-v2, 3 runs (15 to 42 atoms): 87 to 517 s each on 4 vCPUs (AMD EPYC).", "PBE0-D3(BJ) relaxations and vibrations, in the DFT code (42 atoms): 1,621 s on 16 vCPUs (AMD EPYC).", "single points in four functionals, with PBE0's charges and bond orders, in the DFT code (42 atoms): 702 s on 16 vCPUs (AMD EPYC).", "PBE0-D3(BJ) relaxations and vibrations, in the DFT code, 2 runs (15 to 27 atoms): 157 to 590 s each on 8 vCPUs (AMD EPYC).", "single points in four functionals, with PBE0's charges and bond orders, in the DFT code, 2 runs (15 to 27 atoms): 99 to 250 s each on 8 vCPUs (AMD EPYC).", "PBE0 single points without and with spin–orbit coupling, in the DFT code (42 atoms): 48 s on 16 vCPUs (AMD EPYC).", "CCSD(T) in a triple-zeta basis, and MP2 in a quadruple-zeta one, in the DFT code, 2 runs (27 to 42 atoms): 72 to 294 s each on one H200.", "PBE0 single points without and with spin–orbit coupling, in the DFT code (15 atoms): 97 s on 4 vCPUs (AMD EPYC).", "CCSD(T) in a triple-zeta basis, and MP2 in a quadruple-zeta one, in the DFT code, in which at least one calculation stopped for want of memory (15 atoms): 327 s on 16 vCPUs (AMD EPYC).", "CCSD(T) in a triple-zeta basis, and MP2 in a quadruple-zeta one, in the DFT code (15 atoms): 685 s on 32 vCPUs (AMD EPYC).", "PBE0 single points without and with spin–orbit coupling, in the DFT code (27 atoms): 185 s on 8 vCPUs (AMD EPYC).", "PBE0-D3(BJ) single points of the two unrelaxed fragments, in the DFT code (15 atoms): 15 s on 16 vCPUs (AMD EPYC)."]}